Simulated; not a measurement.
{"formula": "Bi2FeGaO6", "space_group": "Cm", "property": "phonon spectrum", "method": {"name": "harmonic phonons by finite displacements in r²SCAN+U", "program": "Our DFT code for the forces and phonopy 4.13 for the interpolation, with our own scripts for the force constants and sums", "known_error": "In our tests of r²SCAN, 11 of 136 crystals with a measured structure had an imaginary mode, and in 7 crystals whose lowest mode was at 20i to 73i cm⁻¹, VASP's lay within 9 cm⁻¹ of it."}, "notes": ["The force constants are from frozen waves at 6 distinct wavevectors, on a superlattice that is at least 7 Å across.", "The LO–TO splitting is from Born charges and ε∞ found by perturbation theory in our DFT code with PBEsol+U, on the crystal as relaxed in PBEsol+U, with a U of 3.5 eV on Fe, so the longitudinal modes and the highest frequency are less sure than the rest.", "The optical frequencies at Γ are without the shift of the longitudinal modes.", "The zone's boundary is listed only where a wave doubles the cell.", "A negative frequency is an imaginary one.", "Wavevectors q are in the reciprocal axes of the conventional cell.", "The vibrations are calculated without spin–orbit coupling, which can shift them with such heavy atoms.", "The remaining notes are on the crystal's structure and ground state.", "In our tests on oxides, the gap in r²SCAN with a U missed measured ones by 0.5 eV on average, and was about as often too wide as too narrow.", "With spin–orbit coupling a gap in r²SCAN+U is usually too narrow, so it needn't be nearer the real one than the gap without.", "r²SCAN+U can choose the wrong magnetic order, or give one to a crystal that really has none."], "caution": "Some of these results are doubtful; see the notes after them.", "structure": {"cell": {"a": 9.554, "b": 7.333, "c": 3.809, "beta": 93.58}, "sites": [["Bi", "4b", 0, 0.2497, 0], ["Fe", "2a", 0.285, 0, 0.4309], ["Ga", "2a", 0.7839, 0, 0.4304], ["O", "2a", 0.092, 0, 0.3791], ["O", "2a", 0.3503, 0, 0.9337], ["O", "2a", 0.5923, 0, 0.3797], ["O", "2a", 0.8481, 0, 0.93], ["O", "4b", 0.3571, 0.2542, 0.4254]], "relaxed_in": "r²SCAN+U (U = 2.5 eV on Fe)", "starting_structure": "a calculated one from the Alexandria database"}, "values": {"has_imaginary_modes": true, "most_imaginary_frequency_cm-1": -41, "most_imaginary_at": "Γ", "highest_frequency_cm-1": 708, "optical_frequencies_at_gamma_cm-1": [-41, 51, 74, 106, 113, 134, 167, 199, 221, 234, 234, 254, 284, 304, 349, 358, 374, 397, 424, 442, 487, 537, 566, 580, 604, 639, 674], "highest_longitudinal_frequency_at_gamma_cm-1": 689, "frequencies_at_zone_boundary_cm-1": {"q = (1, 0, 0)": [-13, 30, 51, 88, 105, 126, 131, 148, 169, 184, 184, 200, 218, 247, 252, 267, 286, 357, 361, 373, 387, 468, 490, 509, 537, 592, 605, 615, 634, 703], "q = (1, 0, 1/2)": [22, 44, 68, 97, 103, 109, 138, 150, 170, 180, 201, 207, 230, 237, 245, 295, 320, 346, 354, 368, 375, 390, 430, 498, 549, 554, 588, 612, 669, 698], "q = (0, 0, 1/2)": [26, 43, 67, 89, 110, 121, 124, 155, 188, 198, 224, 227, 229, 247, 275, 296, 318, 325, 355, 356, 370, 377, 389, 516, 545, 587, 588, 602, 633, 708], "q = (1/2, 1/2, 1/2)": [55, 59, 76, 78, 94, 97, 172, 180, 190, 193, 212, 218, 252, 257, 270, 278, 299, 315, 356, 366, 377, 382, 422, 482, 531, 538, 604, 609, 685, 692], "q = (1/2, 1/2, 0)": [57, 57, 62, 63, 102, 105, 140, 156, 169, 173, 196, 204, 250, 254, 262, 268, 306, 319, 381, 388, 415, 426, 484, 493, 562, 572, 599, 603, 669, 678]}, "dispersion_cm-1": {"(ζ, 0, 0)": {"ζ = 0": [-41, 0, 0, 0, 51, 74, 106, 113, 142, 168, 200, 225, 234, 244, 254, 284, 304, 349, 359, 388, 397, 442, 487, 501, 537, 568, 593, 604, 671, 690], "ζ = 1/2*": [-30, 26, 37, 73, 81, 87, 122, 144, 145, 167, 194, 206, 233, 247, 254, 284, 289, 344, 363, 382, 388, 458, 494, 507, 537, 582, 594, 605, 661, 695], "ζ = 1": [-13, 30, 51, 88, 105, 126, 131, 148, 169, 184, 184, 200, 218, 247, 252, 267, 286, 357, 361, 373, 387, 468, 490, 509, 537, 592, 605, 615, 634, 703]}, "(0, ζ, 0)": {"ζ = 0": [-39, 0, 0, 0, 74, 106, 113, 134, 152, 167, 199, 221, 234, 254, 284, 295, 304, 358, 374, 397, 424, 441, 476, 490, 537, 566, 580, 636, 639, 674], "ζ = 1/2*": [54, 60, 62, 75, 89, 102, 139, 162, 167, 196, 199, 220, 234, 243, 262, 281, 305, 317, 378, 392, 404, 439, 483, 494, 560, 571, 594, 624, 639, 686], "ζ = 1": [-13, 30, 51, 88, 105, 126, 131, 148, 169, 184, 184, 200, 218, 247, 252, 267, 286, 357, 361, 373, 387, 468, 490, 509, 537, 592, 605, 615, 634, 703]}, "(0, 0, ζ)": {"ζ = 0": [-41, 0, 0, 0, 51, 74, 106, 113, 148, 173, 200, 222, 234, 250, 264, 304, 341, 349, 358, 397, 400, 442, 487, 497, 548, 568, 598, 604, 642, 674], "ζ = 1/12*": [-42, 11, 20, 36, 60, 80, 103, 117, 154, 177, 203, 220, 235, 249, 266, 302, 341, 351, 357, 381, 399, 437, 493, 497, 532, 577, 599, 603, 642, 678], "ζ = 1/4*": [-31, 34, 41, 87, 97, 98, 114, 136, 181, 192, 211, 223, 240, 259, 274, 274, 325, 342, 345, 368, 393, 404, 436, 516, 530, 586, 597, 601, 637, 697], "ζ = 1/2": [26, 43, 67, 89, 110, 121, 124, 155, 188, 198, 224, 227, 229, 247, 275, 296, 318, 325, 355, 356, 370, 377, 389, 516, 545, 587, 588, 602, 633, 708]}}, "density_of_states": {"bin_width_cm-1": 40, "percent_of_modes": [2, 9, 8, 5, 9, 9, 8, 6, 5, 7, 4, 2, 4, 5, 4, 5, 3, 3], "percent_imaginary": 0.5}, "mean_frequency_cm-1": null, "zero_point_energy_meV_per_atom": null, "vibrational_entropy_J_per_K_mol_atoms": null, "isochoric_heat_capacity_J_per_K_mol_atoms": null}, "ground_state": {"method": "r²SCAN+U", "program": "our DFT code", "energy_above_hull_meV_per_atom": 21, "magnetic_order": "antiferromagnetic"}, "notes_on_the_results": {"notes": ["There are imaginary modes at 2 of the 6 wavevectors that were calculated. The lowest calculated mode is 41i cm⁻¹ at Γ. It has 65% of its kinetic energy on Bi and 32% on O. O moves furthest. So the crystal would distort at 0 K, unless zero-point motion prevents it. Heat can make such a structure stable, which harmonic phonons can't show. The interpolation between the waves goes down to 59i cm⁻¹, which may be its own error.", "The sums over the modes don't count as values, since they need every mode to be real. With every imaginary mode, which is 0.5% of all, taken as a real one of the same size, the sums over the zone give a mean frequency of 311 cm⁻¹, a zero-point energy of 57.8 meV per atom, and at 298 K an entropy of 24.1 and a heat capacity of 20.1 J/(K·mol of atoms).", "The forces are those of its calculated antiferromagnetic order at 0 K.", "The dispersion's lines are in the reciprocal axes of the conventional cell, and run from Γ up to the wave that doubles the primitive cell. A point with * is interpolated, which is least sure for the lowest branches, and can make a real mode imaginary. At ζ = 0 the longitudinal modes have their shift for that direction. On a superlattice under 10 Å across, a low mode with * can be off by half or more, as one was in our test of HfVGe. A mode with * that lies below the lowest calculated one may be the interpolation's own error. Here the interpolation may well make the lowest modes too soft."]}, "run_times": {"this_property": ["Our DFT code, r²SCAN+U single point, 153 runs (spin-polarised): from 12 s (20 atoms, 120 k-points) to 3.0 min (40 atoms, 60 k-points) on 16 vCPUs, summing to 3.3 h.", "Our DFT code, PBEsol+U single point (20 atoms, 36 k-points, spin-polarised): 25 s on 4 vCPUs (Intel Xeon).", "Our DFT code, PBEsol+U single point (20 atoms, 144 k-points, spin-polarised): 19 s on 16 vCPUs (Intel Xeon).", "Our DFT code, PBEsol+U relaxation (20 atoms, 36 k-points, spin-polarised, 7 steps): 17 s on 16 vCPUs (Intel Xeon).", "Our DFT code, PBEsol+U single point with band energies, 2 runs (20 atoms, 144 k-points, spin-polarised): 32 s (bands at 5 k-points) and 47 s (bands at 77 k-points) on 16 vCPUs (Intel Xeon).", "Our DFT code, PBEsol+U DFPT permittivity and Born charges with their ground state (20 atoms, 60 k-points, further k-points of its own for the field's response, spin-polarised): 58 s on 16 vCPUs (Intel Xeon).", "phonopy, phonon spectrum and thermal properties from given force constants (10 atoms): 3 s on 4 vCPUs (Intel Xeon).", "phonopy, phonon density of states from given force constants (10 atoms): 2 s on 4 vCPUs (Intel Xeon).", "phonopy, phonon dispersion from given force constants (10 atoms): 2 s on 4 vCPUs (Intel Xeon).", "Together these used 54 vCPU-hours."]}}